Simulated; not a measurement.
{"series": "A molecule parts over two of the surface's atoms (the etchant: HX; the proton's relay: none; the surface: bare MgO(100); the earlier steps: 1 × HX on one Mg; the atoms to which its halves are drawn: Mg and O)", "what_changes": "the halogen X", "about": "These values are gathered from the members' own records, and the series may have further members that aren't given here. A pair of members is compared in the methods that have both. The methods disagree on it if two put it in opposite orders, each by more than any stated margin, and it's otherwise too close to tell if one is within that margin. Signs are counted likewise. A percentage is null where the mean size is within the margin. Agreement between methods doesn't show that they're right.", "quantities": [{"quantity": "the adsorption energy, in eV", "methods_and_checks": ["Plane-wave PAW DFT on slabs in VASP 6.6.1, with no zero-point terms. A learned potential proposed the structures, r²SCAN+rVV10 converged them, and any other method is a single point on those. This sort of step hasn't been checked against measurements. Where 17 saddles from the same search were set against experiments, mostly for small molecules on silicon and metals, r²SCAN+rVV10's energy from the gas was off by 0.38 eV on average (70% of their mean size), and too low in 16. These checks, and any counts of repeated searches, are from calculations in our DFT code, another code. The quickest 26 of 28 steps that were searched afresh in both codes had the same sort of outcome, though in one a search found only a part of the path. Their r²SCAN+rVV10 barriers and other energies differed by a mean 0.018 eV (under 2%), and by at most 0.05 eV but for two reaction energies (0.13 and 0.28 eV), whose searches probably found different products. The other 2 weren't compared. RPBE has no dispersion term, so can put a state that dispersion binds, as it does a large adsorbed molecule, far too high. The methods' agreement is therefore also counted without it."], "members": [{"member": "F", "note": "Its own record lists a doubt.", "r²SCAN+rVV10": -1.33, "HSE06-D3(BJ)": -1.22, "rev-vdW-DF2": -1.16, "RPBE": -0.84}, {"member": "Cl", "note": "Its own record lists a doubt.", "r²SCAN+rVV10": -0.77, "HSE06-D3(BJ)": -0.78, "rev-vdW-DF2": -0.68, "RPBE": -0.31}, {"member": "Br", "note": "Its own record lists a doubt. On its path the gas has already split at other atoms by intermediate 1, at -1.33 eV in r²SCAN+rVV10, and the way on to the named cation is uphill.", "r²SCAN+rVV10": -0.72, "HSE06-D3(BJ)": -0.8, "rev-vdW-DF2": -0.67, "RPBE": -0.28}], "agreement": {"margin": 0.03, "all methods but RPBE": {"on_each_member's_sign": {"agree": 3, "disagree": 0}, "on_each_pair's_order": {"agree": 2, "disagree": 0, "too_close_to_tell": 1}}, "all methods": {"on_each_member's_sign": {"agree": 3, "disagree": 0}, "on_each_pair's_order": {"agree": 2, "disagree": 0, "too_close_to_tell": 1}}, "HSE06-D3(BJ) against r²SCAN+rVV10": {"on_each_member's_sign": {"agree": 3, "disagree": 0}, "on_each_pair's_order": {"agree": 2, "disagree": 0, "too_close_to_tell": 1}, "mean_difference": 0.00667, "mean_absolute_difference_as_percent_of_the_mean_size": 7.1, "mean_absolute_difference_in_changes_between_members_as_percent_of_their_mean_size": 31.1}, "rev-vdW-DF2 against r²SCAN+rVV10": {"on_each_member's_sign": {"agree": 3, "disagree": 0}, "on_each_pair's_order": {"agree": 2, "disagree": 0, "too_close_to_tell": 1}, "mean_difference": 0.103, "mean_absolute_difference_as_percent_of_the_mean_size": 11.0, "mean_absolute_difference_in_changes_between_members_as_percent_of_their_mean_size": 19.7}, "RPBE against r²SCAN+rVV10": {"on_each_member's_sign": {"agree": 3, "disagree": 0}, "on_each_pair's_order": {"agree": 2, "disagree": 0, "too_close_to_tell": 1}, "mean_difference": 0.463, "mean_absolute_difference_as_percent_of_the_mean_size": 49.3, "mean_absolute_difference_in_changes_between_members_as_percent_of_their_mean_size": 8.2}}}]}